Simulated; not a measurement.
{"formula": "IrAs3", "space_group": "Im-3", "property": "the elastic constants, and the bulk, shear and Young's moduli", "method": {"name": "small strains, starting from the crystal as relaxed in rVV10", "program": "VASP 6.6.1", "run_in": "rVV10", "as_run": ["VASP strained the relaxed crystal, in rVV10."], "in_general": "The cell is strained slightly along each independent direction, its atoms are relaxed, and the elastic constants are read from the stresses, in the ground state's own method and magnetic order. The moduli are Hill's means for a dense polycrystal at 0 K. They say how a perfect crystal gives at first, and nothing of when it yields or breaks. Our DFT code, VASP or ABINIT gives the forces and stresses, and our own scripts fit the constants to them. Outside our DFT code they also relax the atoms, and they correct VASP's stress for its cutoff."}, "notes": ["VASP strained the relaxed crystal, in rVV10."], "values": {"bulk_modulus_in_GPa": 118, "shear_modulus_in_GPa": 78, "Young's_modulus_in_GPa": 192}, "structure": {"cell": {"a": 8.687}, "sites": [["Ir", "8c", 0.25, 0.25, 0.25], ["As", "24g", 0, 0.1453, 0.3475]], "relaxed_in": "rVV10", "starting_structure": "a measured one from the Crystallography Open Database"}, "notes_on_the_results": {"notes": ["Elastic constants in GPa (atoms relaxed under strains of about 2%): C₁₁ = 231, C₁₂ = 61.2, C₄₄ = 73.7.", "A polycrystal, by Hill's mean: bulk modulus 118 GPa, shear modulus 78.0 GPa, Young's modulus 192 GPa, Poisson's ratio 0.23."]}, "run_times": {"this_calculation": ["The learned potential PET-OMat, finite-difference Hessian to precondition DFT's relaxation, 2 runs (16 atoms): 12 to 15 s each on 4 vCPUs (AMD EPYC).", "VASP, rVV10 relaxation in a fixed cell for the elastic constants, 2 runs (16 atoms, 8×8×8 k-mesh, 3 steps): 22 to 27 min each on 32 vCPUs.", "Together these used 26 vCPU-hours."]}}